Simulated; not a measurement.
{"series": "The resistance that guests add to the Σ9 (221)[1-10] symmetric tilt boundary of CoSi2 (fluorite)", "what_changes": "the guest", "about": "These values are gathered from the members' own records, and the series may have further members that aren't given here. A pair of members is compared in the methods that have both. The methods disagree on it if two put it in opposite orders, each by more than any stated margin, and it's otherwise too close to tell if one is within that margin. Signs are counted likewise. A percentage is null where the mean size is within the margin. Agreement between methods doesn't show that they're right.", "quantities": [{"quantity": "the added specific resistance at 0.79 guests per nm², in fΩ m²", "methods_and_checks": [{"for": ["Al in place of Co", "Al in place of Si", "B as an interstitial", "B in place of Si", "C as an interstitial", "C in place of Si", "Cl in place of Co", "Cl in place of Si", "Cu in place of Co", "Cu in place of Si", "F as an interstitial", "H as an interstitial", "O as an interstitial", "P in place of Co", "P in place of Si", "Ru in place of Co", "Ru in place of Si", "S in place of Co", "S in place of Si", "Si in place of Co", "Ti in place of Co", "Ti in place of Si", "W in place of Si"], "about": "Landauer transmission from plane-wave DFT, in r²SCAN, PBEsol and LAK (the meta-GGA of Lebeda, Aschebrock and Kümmel), across one flat, ordered boundary that r²SCAN relaxed from potentials' proposals. The resistance leaves out the perfect crystals' ballistic one. We found no usable measurement of what a known amount of an impurity adds to a boundary's resistance. On elemental metals' clean boundaries this method missed its lab check, as in earlier studies, since real polycrystals resisted up to several times as much. The guests are an ordered array, relaxed from the lowest site that a dilute search found."}, {"for": ["Co in place of Si", "Mn in place of Co", "Mn in place of Si"], "about": "The resistance leaves out the perfect crystals' ballistic one. We found no usable measurement of what a known amount of an impurity adds to a boundary's resistance. On elemental metals' clean boundaries this method missed its lab check, as in earlier studies, since real polycrystals resisted up to several times as much. The guests are an ordered array, relaxed from the lowest site that a dilute search found."}], "members": [{"member": "Al in place of Co", "note": "The clean boundary has 1.98 fΩ m² in r²SCAN. In r²SCAN and PBEsol and LAK this cell or the clean one lacks the second, refined self-consistent run, so their difference is less sure.", "r²SCAN": -0.18, "PBEsol": -0.16, "LAK": -0.2}, {"member": "Al in place of Si", "note": "The clean boundary has 1.98 fΩ m² in r²SCAN. In r²SCAN and PBEsol and LAK this cell or the clean one lacks the second, refined self-consistent run, so their difference is less sure.", "r²SCAN": -0.08, "PBEsol": -0.08, "LAK": -0.09}, {"member": "B as an interstitial", "note": "The clean boundary has 1.98 fΩ m² in r²SCAN. In r²SCAN the guest hardly binds to this boundary, if at all, so it wouldn't gather there. Its site lies 1.6 Å from the plane. In r²SCAN and PBEsol and LAK this cell or the clean one lacks the second, refined self-consistent run, so their difference is less sure.", "r²SCAN": 0.05, "PBEsol": 0.05, "LAK": 0.04}, {"member": "B in place of Si", "note": "The clean boundary has 1.98 fΩ m² in r²SCAN. In r²SCAN and PBEsol and LAK this cell or the clean one lacks the second, refined self-consistent run, so their difference is less sure.", "r²SCAN": -0.03, "PBEsol": -0.03, "LAK": -0.03}, {"member": "C as an interstitial", "note": "The clean boundary has 1.98 fΩ m² in r²SCAN. In r²SCAN and PBEsol and LAK this cell or the clean one lacks the second, refined self-consistent run, so their difference is less sure.", "r²SCAN": -0.16, "PBEsol": -0.15, "LAK": -0.17}, {"member": "C in place of Si", "note": "The clean boundary has 1.98 fΩ m² in r²SCAN. In r²SCAN and PBEsol and LAK this cell or the clean one lacks the second, refined self-consistent run, so their difference is less sure.", "r²SCAN": 0.39, "PBEsol": 0.34, "LAK": 0.42}, {"member": "Cl in place of Co", "note": "The clean boundary has 1.98 fΩ m² in r²SCAN. In r²SCAN the guest hardly binds to this boundary, if at all, so it wouldn't gather there. Its site lies 0.5 Å from the plane. In r²SCAN and PBEsol and LAK this cell or the clean one lacks the second, refined self-consistent run, so their difference is less sure.", "r²SCAN": -0.14, "PBEsol": -0.14, "LAK": -0.16}, {"member": "Cl in place of Si", "note": "The clean boundary has 1.98 fΩ m² in r²SCAN. In r²SCAN and PBEsol and LAK this cell or the clean one lacks the second, refined self-consistent run, so their difference is less sure.", "r²SCAN": -0.03, "PBEsol": -0.03, "LAK": -0.04}, {"member": "Co in place of Si", "r²SCAN": 0.78, "PBEsol": 0.9, "LDA": 0.87}, {"member": "Cu in place of Co", "note": "The clean boundary has 1.98 fΩ m² in r²SCAN. In r²SCAN and PBEsol and LAK this cell or the clean one lacks the second, refined self-consistent run, so their difference is less sure.", "r²SCAN": 0.06, "PBEsol": 0.05, "LAK": 0.06}, {"member": "Cu in place of Si", "note": "The clean boundary has 1.98 fΩ m² in r²SCAN. In r²SCAN and PBEsol and LAK this cell or the clean one lacks the second, refined self-consistent run, so their difference is less sure.", "r²SCAN": -0.06, "PBEsol": -0.06, "LAK": -0.06}, {"member": "F as an interstitial", "note": "The clean boundary has 1.98 fΩ m² in r²SCAN. From its start at the searched site the grains slid by 0.4 Å, and neighbours' distances changed by up to 0.3 Å. So the boundary has changed its form, and the added resistance includes that. In r²SCAN and PBEsol and LAK this cell or the clean one lacks the second, refined self-consistent run, so their difference is less sure.", "r²SCAN": 0.63, "PBEsol": 0.56, "LAK": 0.67}, {"member": "H as an interstitial", "note": "The clean boundary has 1.98 fΩ m² in r²SCAN. In r²SCAN and PBEsol and LAK this cell or the clean one lacks the second, refined self-consistent run, so their difference is less sure.", "r²SCAN": 0.02, "PBEsol": 0.02, "LAK": 0.02}, {"member": "Mn in place of Co", "r²SCAN": -0.14, "PBEsol": -0.2, "LDA": -0.2}, {"member": "Mn in place of Si", "r²SCAN": 0.82, "PBEsol": 0.79, "LDA": 0.77}, {"member": "O as an interstitial", "note": "The clean boundary has 1.98 fΩ m² in r²SCAN. In r²SCAN and PBEsol and LAK this cell or the clean one lacks the second, refined self-consistent run, so their difference is less sure.", "r²SCAN": -0.1, "PBEsol": -0.11, "LAK": -0.1}, {"member": "P in place of Co", "note": "The clean boundary has 1.98 fΩ m² in r²SCAN. In r²SCAN the guest hardly binds to this boundary, if at all, so it wouldn't gather there. Its site lies 0.3 Å from the plane. In r²SCAN and PBEsol and LAK this cell or the clean one lacks the second, refined self-consistent run, so their difference is less sure.", "r²SCAN": 0.1, "PBEsol": 0.08, "LAK": 0.1}, {"member": "P in place of Si", "note": "The clean boundary has 1.98 fΩ m² in r²SCAN. In r²SCAN and PBEsol and LAK this cell or the clean one lacks the second, refined self-consistent run, so their difference is less sure.", "r²SCAN": -0.1, "PBEsol": -0.09, "LAK": -0.11}, {"member": "Ru in place of Co", "note": "The clean boundary has 1.98 fΩ m² in r²SCAN. In r²SCAN and PBEsol and LAK this cell or the clean one lacks the second, refined self-consistent run, so their difference is less sure.", "r²SCAN": -0.1, "PBEsol": -0.1, "LAK": -0.12}, {"member": "Ru in place of Si", "note": "The clean boundary has 1.98 fΩ m² in r²SCAN. In r²SCAN and PBEsol and LAK this cell or the clean one lacks the second, refined self-consistent run, so their difference is less sure.", "r²SCAN": 1.06, "PBEsol": 0.98, "LAK": 1.09}, {"member": "S in place of Co", "note": "The clean boundary has 1.98 fΩ m² in r²SCAN. In r²SCAN the guest hardly binds to this boundary, if at all, so it wouldn't gather there. Its site lies 0.1 Å from the plane. In r²SCAN and PBEsol and LAK this cell or the clean one lacks the second, refined self-consistent run, so their difference is less sure.", "r²SCAN": 0.07, "PBEsol": 0.06, "LAK": 0.07}, {"member": "S in place of Si", "note": "The clean boundary has 1.98 fΩ m² in r²SCAN. In r²SCAN and PBEsol and LAK this cell or the clean one lacks the second, refined self-consistent run, so their difference is less sure.", "r²SCAN": -0.07, "PBEsol": -0.07, "LAK": -0.08}, {"member": "Si in place of Co", "note": "The clean boundary has 1.98 fΩ m² in r²SCAN. In r²SCAN and PBEsol and LAK this cell or the clean one lacks the second, refined self-consistent run, so their difference is less sure.", "r²SCAN": -0.14, "PBEsol": -0.12, "LAK": -0.16}, {"member": "Ti in place of Co", "note": "The clean boundary has 1.98 fΩ m² in r²SCAN. In r²SCAN and PBEsol and LAK this cell or the clean one lacks the second, refined self-consistent run, so their difference is less sure.", "r²SCAN": 0.37, "PBEsol": 0.33, "LAK": 0.38}, {"member": "Ti in place of Si", "note": "The clean boundary has 1.98 fΩ m² in r²SCAN. In r²SCAN and PBEsol and LAK this cell or the clean one lacks the second, refined self-consistent run, so their difference is less sure.", "r²SCAN": 0.62, "PBEsol": 0.57, "LAK": 0.63}, {"member": "W in place of Si", "note": "The clean boundary has 1.98 fΩ m² in r²SCAN. In r²SCAN and PBEsol and LAK this cell or the clean one lacks the second, refined self-consistent run, so their difference is less sure.", "r²SCAN": 0.6, "PBEsol": 0.58, "LAK": 0.6}], "agreement": {"margin": 0.059, "PBEsol against r²SCAN": {"on_each_member's_sign": {"agree": 21, "disagree": 0, "too_close_to_tell": 5}, "on_each_pair's_order": {"agree": 263, "disagree": 0, "too_close_to_tell": 62}, "mean_difference": -0.0104, "mean_absolute_difference_as_percent_of_the_mean_size": 9.1, "mean_absolute_difference_in_changes_between_members_as_percent_of_their_mean_size": 9.9}, "LAK against r²SCAN": {"on_each_member's_sign": {"agree": 19, "disagree": 0, "too_close_to_tell": 4}, "on_each_pair's_order": {"agree": 203, "disagree": 0, "too_close_to_tell": 50}, "mean_difference": -0.00087, "mean_absolute_difference_as_percent_of_the_mean_size": 5.0, "mean_absolute_difference_in_changes_between_members_as_percent_of_their_mean_size": 5.1}, "LDA against r²SCAN": {"on_each_member's_sign": {"agree": 3, "disagree": 0}, "on_each_pair's_order": {"agree": 2, "disagree": 0, "too_close_to_tell": 1}, "mean_difference": -0.00667, "mean_absolute_difference_as_percent_of_the_mean_size": 11.5, "mean_absolute_difference_in_changes_between_members_as_percent_of_their_mean_size": 15.6}}}, {"quantity": "the added specific resistance at 2.36 guests per nm², in fΩ m²", "methods_and_checks": [{"for": ["Al in place of Co", "Al in place of Si", "B in place of Si", "C as an interstitial", "C in place of Si", "Cl in place of Co", "Cl in place of Si", "Cu in place of Co", "Cu in place of Si", "H as an interstitial", "P in place of Co", "P in place of Si", "Ru in place of Co", "Ru in place of Si", "S in place of Co", "S in place of Si", "Si in place of Co", "Ti in place of Co", "Ti in place of Si", "W in place of Si"], "about": "Landauer transmission from plane-wave DFT, in r²SCAN, PBEsol and LAK (the meta-GGA of Lebeda, Aschebrock and Kümmel), across one flat, ordered boundary that r²SCAN relaxed from potentials' proposals. The resistance leaves out the perfect crystals' ballistic one. We found no usable measurement of what a known amount of an impurity adds to a boundary's resistance. On elemental metals' clean boundaries this method missed its lab check, as in earlier studies, since real polycrystals resisted up to several times as much. The guests are an ordered array, relaxed from the lowest site that a dilute search found."}, {"for": ["Co in place of Si", "Mn in place of Co", "Mn in place of Si"], "about": "The resistance leaves out the perfect crystals' ballistic one. We found no usable measurement of what a known amount of an impurity adds to a boundary's resistance. On elemental metals' clean boundaries this method missed its lab check, as in earlier studies, since real polycrystals resisted up to several times as much. The guests are an ordered array, relaxed from the lowest site that a dilute search found."}], "members": [{"member": "Al in place of Co", "note": "The clean boundary has 1.98 fΩ m² in r²SCAN. In r²SCAN and PBEsol and LAK this cell or the clean one lacks the second, refined self-consistent run, so their difference is less sure.", "r²SCAN": 0.0, "PBEsol": 0.03, "LAK": -0.03}, {"member": "Al in place of Si", "note": "The clean boundary has 1.98 fΩ m² in r²SCAN. In r²SCAN and PBEsol and LAK this cell or the clean one lacks the second, refined self-consistent run, so their difference is less sure.", "r²SCAN": -0.22, "PBEsol": -0.21, "LAK": -0.23}, {"member": "B in place of Si", "note": "The clean boundary has 1.98 fΩ m² in r²SCAN. In r²SCAN and PBEsol and LAK this cell or the clean one lacks the second, refined self-consistent run, so their difference is less sure.", "r²SCAN": -0.03, "PBEsol": -0.05, "LAK": -0.02}, {"member": "C as an interstitial", "note": "The clean boundary has 1.98 fΩ m² in r²SCAN. In r²SCAN and PBEsol and LAK this cell or the clean one lacks the second, refined self-consistent run, so their difference is less sure.", "r²SCAN": -0.37, "PBEsol": -0.32, "LAK": -0.4}, {"member": "C in place of Si", "note": "The clean boundary has 1.98 fΩ m² in r²SCAN. In r²SCAN and PBEsol and LAK this cell or the clean one lacks the second, refined self-consistent run, so their difference is less sure.", "r²SCAN": 0.56, "PBEsol": 0.53, "LAK": 0.55}, {"member": "Cl in place of Co", "note": "The clean boundary has 1.98 fΩ m² in r²SCAN. In r²SCAN the guest hardly binds to this boundary, if at all, so it wouldn't gather there. Its site lies 0.5 Å from the plane. From its start at the searched site the grains slid by 0.2 Å, and neighbours' distances changed by up to 0.7 Å. So the boundary has changed its form, and the added resistance includes that. In r²SCAN and PBEsol and LAK this cell or the clean one lacks the second, refined self-consistent run, so their difference is less sure.", "r²SCAN": 1.59, "PBEsol": 1.4, "LAK": 1.68}, {"member": "Cl in place of Si", "note": "The clean boundary has 1.98 fΩ m² in r²SCAN. In r²SCAN and PBEsol and LAK this cell or the clean one lacks the second, refined self-consistent run, so their difference is less sure.", "r²SCAN": -0.13, "PBEsol": -0.18, "LAK": -0.08}, {"member": "Co in place of Si", "r²SCAN": 1.12, "PBEsol": 0.81, "LDA": 0.78}, {"member": "Cu in place of Co", "note": "The clean boundary has 1.98 fΩ m² in r²SCAN. In r²SCAN and PBEsol and LAK this cell or the clean one lacks the second, refined self-consistent run, so their difference is less sure.", "r²SCAN": 0.07, "PBEsol": 0.06, "LAK": 0.06}, {"member": "Cu in place of Si", "note": "The clean boundary has 1.98 fΩ m² in r²SCAN. In r²SCAN and PBEsol and LAK this cell or the clean one lacks the second, refined self-consistent run, so their difference is less sure.", "r²SCAN": -0.24, "PBEsol": -0.21, "LAK": -0.27}, {"member": "H as an interstitial", "note": "The clean boundary has 1.98 fΩ m² in r²SCAN. In r²SCAN and PBEsol and LAK this cell or the clean one lacks the second, refined self-consistent run, so their difference is less sure.", "r²SCAN": 0.14, "PBEsol": 0.13, "LAK": 0.15}, {"member": "Mn in place of Co", "r²SCAN": -0.23, "PBEsol": -0.28, "LDA": -0.34}, {"member": "Mn in place of Si", "r²SCAN": 1.26, "PBEsol": 0.84, "LDA": 0.78}, {"member": "P in place of Co", "note": "The clean boundary has 1.98 fΩ m² in r²SCAN. In r²SCAN the guest hardly binds to this boundary, if at all, so it wouldn't gather there. Its site lies 0.3 Å from the plane. In r²SCAN and PBEsol and LAK this cell or the clean one lacks the second, refined self-consistent run, so their difference is less sure.", "r²SCAN": 0.05, "PBEsol": 0.06, "LAK": 0.02}, {"member": "P in place of Si", "note": "The clean boundary has 1.98 fΩ m² in r²SCAN. In r²SCAN and PBEsol and LAK this cell or the clean one lacks the second, refined self-consistent run, so their difference is less sure.", "r²SCAN": -0.11, "PBEsol": -0.1, "LAK": -0.13}, {"member": "Ru in place of Co", "note": "The clean boundary has 1.98 fΩ m² in r²SCAN. In r²SCAN and PBEsol and LAK this cell or the clean one lacks the second, refined self-consistent run, so their difference is less sure.", "r²SCAN": -0.2, "PBEsol": -0.18, "LAK": -0.22}, {"member": "Ru in place of Si", "note": "The clean boundary has 1.98 fΩ m² in r²SCAN. In r²SCAN and PBEsol and LAK this cell or the clean one lacks the second, refined self-consistent run, so their difference is less sure.", "r²SCAN": 0.82, "PBEsol": 0.7, "LAK": 0.89}, {"member": "S in place of Co", "note": "The clean boundary has 1.98 fΩ m² in r²SCAN. In r²SCAN the guest hardly binds to this boundary, if at all, so it wouldn't gather there. Its site lies 0.1 Å from the plane. From its start at the searched site the grains slid by 0.2 Å, and neighbours' distances changed by up to 1.0 Å. So the boundary has changed its form, and the added resistance includes that. In r²SCAN and PBEsol and LAK this cell or the clean one lacks the second, refined self-consistent run, so their difference is less sure.", "r²SCAN": 0.9, "PBEsol": 0.85, "LAK": 0.88}, {"member": "S in place of Si", "note": "The clean boundary has 1.98 fΩ m² in r²SCAN. In r²SCAN and PBEsol and LAK this cell or the clean one lacks the second, refined self-consistent run, so their difference is less sure.", "r²SCAN": -0.12, "PBEsol": -0.11, "LAK": -0.15}, {"member": "Si in place of Co", "note": "The clean boundary has 1.98 fΩ m² in r²SCAN. In r²SCAN and PBEsol and LAK this cell or the clean one lacks the second, refined self-consistent run, so their difference is less sure.", "r²SCAN": 0.31, "PBEsol": 0.31, "LAK": 0.31}, {"member": "Ti in place of Co", "note": "The clean boundary has 1.98 fΩ m² in r²SCAN. From its start at the searched site the grains slid by 0.5 Å, and neighbours' distances changed by up to 1.0 Å. So the boundary has changed its form, and the added resistance includes that. In r²SCAN and PBEsol and LAK this cell or the clean one lacks the second, refined self-consistent run, so their difference is less sure.", "r²SCAN": 0.41, "PBEsol": 0.4, "LAK": 0.4}, {"member": "Ti in place of Si", "note": "The clean boundary has 1.98 fΩ m² in r²SCAN. From its start at the searched site the grains slid by 0.1 Å, and neighbours' distances changed by up to 1.0 Å. So the boundary has changed its form, and the added resistance includes that. In r²SCAN and PBEsol and LAK this cell or the clean one lacks the second, refined self-consistent run, so their difference is less sure.", "r²SCAN": 0.62, "PBEsol": 0.58, "LAK": 0.62}, {"member": "W in place of Si", "note": "The clean boundary has 1.98 fΩ m² in r²SCAN. From its start at the searched site the grains slid by 0.1 Å, and neighbours' distances changed by up to 0.8 Å. So the boundary has changed its form, and the added resistance includes that. In r²SCAN and PBEsol and LAK this cell or the clean one lacks the second, refined self-consistent run, so their difference is less sure.", "r²SCAN": 0.92, "PBEsol": 0.85, "LAK": 0.98}], "agreement": {"margin": 0.059, "PBEsol against r²SCAN": {"on_each_member's_sign": {"agree": 20, "disagree": 0, "too_close_to_tell": 3}, "on_each_pair's_order": {"agree": 228, "disagree": 0, "too_close_to_tell": 25}, "mean_difference": -0.0526, "mean_absolute_difference_as_percent_of_the_mean_size": 14.9, "mean_absolute_difference_in_changes_between_members_as_percent_of_their_mean_size": 16.7}, "LAK against r²SCAN": {"on_each_member's_sign": {"agree": 17, "disagree": 0, "too_close_to_tell": 3}, "on_each_pair's_order": {"agree": 177, "disagree": 0, "too_close_to_tell": 13}, "mean_difference": 0.002, "mean_absolute_difference_as_percent_of_the_mean_size": 6.9, "mean_absolute_difference_in_changes_between_members_as_percent_of_their_mean_size": 6.8}, "LDA against r²SCAN": {"on_each_member's_sign": {"agree": 3, "disagree": 0}, "on_each_pair's_order": {"agree": 2, "disagree": 0, "too_close_to_tell": 1}, "mean_difference": -0.31, "mean_absolute_difference_as_percent_of_the_mean_size": 35.6, "mean_absolute_difference_in_changes_between_members_as_percent_of_their_mean_size": 24.8}}}]}